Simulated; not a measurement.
{"formula": "Ir3PdGe4", "space_group": "Pm", "property": "optical response and colour of a metal", "method": {"name": "r²SCAN", "program": "dft", "known_error": "In our tests on 21 metals, its reflectance near 633 nm missed the measured one by 4 percentage points in the median, but by 19 to 28 in copper, TiN and AuAl₂, and in an earlier test by 38 in VN."}, "notes": ["The spectrum is that of independent particles, without local fields or spin–orbit coupling. The free electrons' damping isn't calculated, but taken as 0.1 eV. The transitions between bands are smeared by 0.1 eV, and their lifetimes, which would smooth peaks and dips, are left out.", "A reflectance is a flat surface's at normal incidence, and the colour is that of its mirror reflection in daylight. They and ε are means over polarisations. The film is free-standing and has that mean ε, and the sunlight is AM1.5G. The sphere is far smaller than the wavelength, and a value for a range is a mean over photon energy.", "The lowest plasmon is taken as the first energy at which ε₁ rises through zero with an ε₂ under 2, or under 5 if that zero is sharp. The strongest peak of energy loss can lie far higher. Over 8 eV ε₁ often grazes zero, so the plasmon can be many eV wide, and another zero could have counted. Its energy hasn't been tested against measurement."], "values": {"unscreened_plasma_energy_of_free_electrons_eV": 3.91, "least_unscreened_plasma_energy_over_polarisations_eV": 2.18, "polarisation_of_plasmon_and_onset": "in the direction in which the crystal conducts best", "lowest_plasmon_eV": 20.76, "interband_onset_eV": null, "reflectance_percent": {"450 nm": 47, "550 nm": 45, "633 nm": 46, "650 nm": 46}, "permittivity_at_633_nm": {"ε1": 9.5, "ε2": 16}, "interband_ε2": {"0.5 eV": 26, "0.75 eV": 14, "1 eV": 10, "1.25 eV": 13, "1.5 eV": 16, "2 eV": 15, "3 eV": 16, "5 eV": 12}, "colour_CIELAB": {"L*": 73, "a*": 1, "b*": -1, "C*": 1}, "sunlight_absorbed_by_an_opaque_piece_percent": 52, "daylight_through_a_10_nm_film_percent": 27, "width_of_hyperbolic_range_eV": 0.01, "absorption_of_a_small_sphere_in_water_um2_per_um3": {"400 to 700 nm": 10, "700 to 1350 nm": 5.1}, "mean_interband_ε2_from_800_to_2500_nm": 14}, "structure": {"cell": {"a": 5.591, "b": 3.573, "c": 6.292, "beta": 90.39}, "sites": [["Ir", "1a", 0, 0, 0], ["Ir", "1a", 0.5, 0, 0.0843], ["Ir", "1b", 0.0016, 0.5, 0.5932], ["Pd", "1b", 0.503, 0.5, 0.494], ["Ge", "1a", 0.3005, 0, 0.7183], ["Ge", "1a", 0.8204, 0, 0.3682], ["Ge", "1b", 0.1862, 0.5, 0.2164], ["Ge", "1b", 0.6985, 0.5, 0.8776]], "relaxed_in": "r²SCAN", "starting_structure": "a calculated one from the Open Quantum Materials Database"}, "ground_state": {"method": "r²SCAN", "program": "dft", "energy_above_hull_meV_per_atom": 0, "magnetic_order": "none"}, "notes_on_the_results": {"notes": ["The free electrons' plasma energy is 3.91 eV (5.6 along b, 3.2 nearly perpendicular to the ab plane and 2.2 at 3° from a). The plasmon is given for light polarised in the direction in which the crystal conducts best. That polarisation's ε₁ first rises through zero at 1.14 eV, but with an ε₂ of 14 that is too damped to count as a plasmon. The lowest zero that is sharp, or has little loss, is the plasmon at 20.76 eV.", "Up to 8 eV, the mean ε₂ of the transitions between bands has a local peak of 18 at 1.6 eV. For light polarised in the direction in which the crystal conducts best, the ε₂ of the transitions between bands is already over 1 at 0.3 eV, the lowest energy that is looked at, so no onset is given. A clear window, in which it stays under 1 just above the plasmon, is looked for only where the plasmon lies under 5 eV.", "At 633 nm, depending on the polarisation, the reflectance runs from 41 to 50%, a contrast of 9 points.", "Between 0.5 and 5 eV, a small sphere of it in water absorbs with its most prominent peak at 1.04 eV, where its cross-section for each volume is 5.5 μm² per μm³ and ε is −5.3 + 13i for the polarisation that absorbs most. By 5 eV that cross-section has risen further, to 34. The sphere's plasmon needs ε₁ near −3.5 and a small ε₂.", "From 5.53 eV to 6.20 eV, ε₁ is negative for one polarisation and positive for another, and that is the widest of several such stretches. But to count as hyperbolic it has to be larger in size than ε₂ in both, and no such range is 0.05 eV wide. Within that stretch it comes nearest at 5.85 eV, where ε is −0.68 + 12i at 12° from a and 0.58 + 11i at 12° from c."]}, "run_times": {"this_property": ["r²SCAN single point with independent-particle optics (8 atoms, 480 k-points, 240-point k-mesh for the optics, 123 bands, k·p interpolation between the k-points): 2.4 min on 4 vCPUs (AMD EPYC)."]}}